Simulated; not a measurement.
{"material": "amorphous Hf₀.₆Be₀.₄O₁.₆ on GaN", "family": "amorphous insulators on GaN and silicon carbide", "design": {"channel": "GaN", "host": "Hf", "guest": "Be", "share": 0.4, "nitrogen": 0}, "what": "one periodic stack of amorphous Hf₀.₆Be₀.₄O₁.₆ and GaN(0001), with two interfaces", "formula": "Be18Ga120Hf27H18N120O81", "method": "Quenched from the melt with the learned potential PET-MAD, and partly relaxed in r²SCAN with the channel's inner planes held. The barriers use this stack's line-up, HSE06 edges for the channel, and dielectric-dependent PBE0 edges for the vibrating glass. The channel is two mirrored halves, whose backs are capped with hydrogen and face each other across a gap.", "check_against_measurements": {"summary": "Barriers for holes were compared with 18 photoemission values from three groups, mostly of simple oxides on GaN. A change of insulator within one group's values was 0.63 eV off, against 1.03 eV for predicting no change, but among the metal oxides alone it was hardly better than predicting no change. Barriers for electrons failed the same check (1.6 eV off, no better than no change), and oxynitrides, the interface's own dipole and the other properties are unchecked.", "properties": {"barrier for holes": {"bar": "missed, with an error in a change of 0.63 eV, where 0.5 was allowed and predicting no change gives 1.03", "least_change_taken_as_resolved": "0.65 eV"}}, "failed": {"barrier for electrons": "an error in a change of 1.63 eV, against a bar of 0.50 and 1.60 for predicting no change"}}, "known_limit": "Against 12 measured cases on GaN and SiC, ten of this method's conduction edges were within about 0.8 eV, as often high as low. MgO's was about 3 eV too low, and that of an oxide of Al and Ti 1.5 eV too high. So a change in the barrier for electrons between insulators was no better than predicting none.", "caveats": ["By our own rule, a cell is partly crystallised if its cations' strongest Bragg peak is over half a perfect crystal's. Glassy ones have 0.15 to 0.4 of it, and some lie between.", "The hybrid's gaps of these glasses can miss those of real films by about 2 eV either way. Silica's is 9.9 eV against a measured 8.9 (Afanas'ev and Stesmans, 2000), and MgO's barriers on GaN are 2.3 eV for holes and 0.1 for electrons, against a measured 1.2 and 2.8 (Supardan and colleagues, 2019)."], "against_photoemission": "This very pair wasn't compared. In the check's HfO₂ on GaN, the barrier for holes is 0.31 eV above the median of 2 series of measurements (whose values span 1.3 eV). This design may miss by another amount.", "quench_ps": 13.8, "partly_crystallised": false, "strongest_bragg_peak_of_the_cations": 0.212, "barriers_ev": {"electrons": 1.732, "holes": 1.436}, "r2scan_gap_at_one_k_point_ev": 2.43, "largest_force_left_ev_angstrom": 0.113, "structure_from_learned_potential": {"lattice_angstrom": [[9.567, 5.524, 0.0], [-9.567, 5.524, 0.0], [0.0, 0.0, 44.935]], "sites_fractional": [["Ga", 0.0021, 0.5012, 0.6227], ["Ga", 0.1728, 0.8337, 0.6247], ["Ga", 0.9914, 0.9863, 0.6275], ["Ga", 0.1686, 0.3309, 0.6214], ["Ga", 0.333, 0.6654, 0.6245], ["Ga", 0.3335, 0.1659, 0.6239], ["Ga", 0.4984, 0.4975, 0.6251], ["Ga", 0.659, 0.827, 0.6232], ["Ga", 0.5006, 0.0012, 0.6259], ["Ga", 0.6708, 0.3313, 0.6265], ["Ga", 0.8306, 0.6609, 0.6229], ["Ga", 0.8288, 0.1573, 0.6232], ["N", 0.1689, 0.667, 0.6095], ["N", 0.3346, 0.001, 0.6098], ["N", 0.1593, 0.1567, 0.6112], ["N", 0.3334, 0.4992, 0.6094], ["N", 0.497, 0.8337, 0.61], ["N", 0.502, 0.3329, 0.6111], ["N", 0.6636, 0.6633, 0.6098], ["N", 0.8307, 0.992, 0.6101], ["N", 0.6675, 0.1648, 0.6103], ["N", 0.8351, 0.4974, 0.6092], ["N", 0.0019, 0.8292, 0.6113], ["N", 0.9971, 0.3281, 0.6105], ["Ga", 0.1674, 0.6672, 0.5664], ["Ga", 0.3338, 0.0, 0.5668], ["Ga", 0.1653, 0.164, 0.567], ["Ga", 0.3342, 0.5008, 0.5663], ["Ga", 0.4995, 0.834, 0.5667], ["Ga", 0.5009, 0.3336, 0.5673], ["Ga", 0.6659, 0.6661, 0.5665], ["Ga", 0.8335, 0.9988, 0.5667], ["Ga", 0.6663, 0.1666, 0.567], ["Ga", 0.8332, 0.4992, 0.5664], ["Ga", 0.0008, 0.8334, 0.5672], ["Ga", 0.9991, 0.3326, 0.5665], ["N", 0.0, 0.5, 0.5524], ["N", 0.1667, 0.8333, 0.5524], ["N", 0.0, 0.0, 0.5524], ["N", 0.1667, 0.3333, 0.5524], ["N", 0.3333, 0.6667, 0.5524], ["N", 0.3333, 0.1667, 0.5524], ["N", 0.5, 0.5, 0.5524], ["N", 0.6667, 0.8333, 0.5524], ["N", 0.5, 0.0, 0.5524], ["N", 0.6667, 0.3333, 0.5524], ["N", 0.8333, 0.6667, 0.5524], ["N", 0.8333, 0.1667, 0.5524], ["Ga", 0.0, 0.5, 0.5088], ["Ga", 0.1667, 0.8333, 0.5088], ["Ga", 0.0, 0.0, 0.5088], ["Ga", 0.1667, 0.3333, 0.5088], ["Ga", 0.3333, 0.6667, 0.5088], ["Ga", 0.3333, 0.1667, 0.5088], ["Ga", 0.5, 0.5, 0.5088], ["Ga", 0.6667, 0.8333, 0.5088], ["Ga", 0.5, 0.0, 0.5088], ["Ga", 0.6667, 0.3333, 0.5088], ["Ga", 0.8333, 0.6667, 0.5088], ["Ga", 0.8333, 0.1667, 0.5088], ["N", 0.1667, 0.6667, 0.4946], ["N", 0.3333, 1.0, 0.4946], ["N", 0.1667, 0.1667, 0.4946], ["N", 0.3333, 0.5, 0.4946], ["N", 0.5, 0.8333, 0.4946], ["N", 0.5, 0.3333, 0.4946], ["N", 0.6667, 0.6667, 0.4946], ["N", 0.8333, 1.0, 0.4946], ["N", 0.6667, 0.1667, 0.4946], ["N", 0.8333, 0.5, 0.4946], ["N", 0.0, 0.8333, 0.4946], ["N", 1.0, 0.3333, 0.4946], ["Ga", 0.1667, 0.6667, 0.451], ["Ga", 0.3333, 1.0, 0.451], ["Ga", 0.1667, 0.1667, 0.451], ["Ga", 0.3333, 0.5, 0.451], ["Ga", 0.5, 0.8333, 0.451], ["Ga", 0.5, 0.3333, 0.451], ["Ga", 0.6667, 0.6667, 0.451], ["Ga", 0.8333, 1.0, 0.451], ["Ga", 0.6667, 0.1667, 0.451], ["Ga", 0.8333, 0.5, 0.451], ["Ga", 0.0, 0.8333, 0.451], ["Ga", 1.0, 0.3333, 0.451], ["N", 0.0, 0.5, 0.4368], ["N", 0.1667, 0.8333, 0.4368], ["N", 0.0, 0.0, 0.4368], ["N", 0.1667, 0.3333, 0.4368], ["N", 0.3333, 0.6667, 0.4368], ["N", 0.3333, 0.1667, 0.4368], ["N", 0.5, 0.5, 0.4368], ["N", 0.6667, 0.8333, 0.4368], ["N", 0.5, 0.0, 0.4368], ["N", 0.6667, 0.3333, 0.4368], ["N", 0.8333, 0.6667, 0.4368], ["N", 0.8333, 0.1667, 0.4368], ["Ga", 0.0, 0.5, 0.3932], ["Ga", 0.1667, 0.8333, 0.3932], ["Ga", 0.0, 0.0, 0.3932], ["Ga", 0.1667, 0.3333, 0.3932], ["Ga", 0.3333, 0.6667, 0.3932], ["Ga", 0.3333, 0.1667, 0.3932], ["Ga", 0.5, 0.5, 0.3932], ["Ga", 0.6667, 0.8333, 0.3932], ["Ga", 0.5, 0.0, 0.3932], ["Ga", 0.6667, 0.3333, 0.3932], ["Ga", 0.8333, 0.6667, 0.3932], ["Ga", 0.8333, 0.1667, 0.3932], ["N", 0.1667, 0.6667, 0.379], ["N", 0.3333, 1.0, 0.379], ["N", 0.1667, 0.1667, 0.379], ["N", 0.3333, 0.5, 0.379], ["N", 0.5, 0.8333, 0.379], ["N", 0.5, 0.3333, 0.379], ["N", 0.6667, 0.6667, 0.379], ["N", 0.8333, 1.0, 0.379], ["N", 0.6667, 0.1667, 0.379], ["N", 0.8333, 0.5, 0.379], ["N", 0.0, 0.8333, 0.379], ["N", 1.0, 0.3333, 0.379], ["H", 0.3333, 1.0, 0.3563], ["H", 0.1667, 0.1667, 0.3563], ["H", 0.3333, 0.5, 0.3563], ["H", 0.5, 0.8333, 0.3563], ["H", 0.6667, 0.6667, 0.3563], ["H", 0.6667, 0.1667, 0.3563], ["H", 0.8333, 0.5, 0.3563], ["H", 0.0, 0.8333, 0.3563], ["H", 1.0, 0.3333, 0.3563], ["Ga", 0.0022, 0.5037, 0.9962], ["Ga", 0.1708, 0.8421, 0.9984], ["Ga", 0.9958, 0.9966, 0.9989], ["Ga", 0.1684, 0.3317, 0.0007], ["Ga", 0.3288, 0.6656, 0.002], ["Ga", 0.3358, 0.1668, 0.0025], ["Ga", 0.4993, 0.5005, 0.0016], ["Ga", 0.6608, 0.8308, 0.0019], ["Ga", 0.5014, 0.0024, 0.0008], ["Ga", 0.6706, 0.3417, 0.9977], ["Ga", 0.8326, 0.6694, 0.0019], ["Ga", 0.8332, 0.1645, 0.9971], ["N", 0.1614, 0.6709, 0.0136], ["N", 0.3358, 0.0013, 0.0154], ["N", 0.164, 0.1619, 0.0141], ["N", 0.332, 0.498, 0.0151], ["N", 0.4964, 0.8339, 0.0149], ["N", 0.5035, 0.3347, 0.0147], ["N", 0.664, 0.6656, 0.0159], ["N", 0.8321, 0.0001, 0.0139], ["N", 0.6711, 0.1727, 0.0123], ["N", 0.8374, 0.5033, 0.0135], ["N", 0.0017, 0.8354, 0.014], ["N", 0.0003, 0.3344, 0.0119], ["Ga", 0.1646, 0.6671, 0.0572], ["Ga", 0.3333, 0.9993, 0.0582], ["Ga", 0.1658, 0.1655, 0.0578], ["Ga", 0.3333, 0.4995, 0.0583], ["Ga", 0.4995, 0.8335, 0.0582], ["Ga", 0.5015, 0.3337, 0.0579], ["Ga", 0.6664, 0.6664, 0.0586], ["Ga", 0.8339, 0.0008, 0.0574], ["Ga", 0.668, 0.1683, 0.0568], ["Ga", 0.8344, 0.5001, 0.0571], ["Ga", 0.001, 0.8341, 0.0575], ["Ga", 0.9996, 0.3338, 0.0565], ["N", 0.0, 0.5, 0.072], ["N", 0.1667, 0.8333, 0.072], ["N", 0.0, 0.0, 0.072], ["N", 0.1667, 0.3333, 0.072], ["N", 0.3333, 0.6667, 0.072], ["N", 0.3333, 0.1667, 0.072], ["N", 0.5, 0.5, 0.072], ["N", 0.6667, 0.8333, 0.072], ["N", 0.5, 0.0, 0.072], ["N", 0.6667, 0.3333, 0.072], ["N", 0.8333, 0.6667, 0.072], ["N", 0.8333, 0.1667, 0.072], ["Ga", 0.0, 0.5, 0.1156], ["Ga", 0.1667, 0.8333, 0.1156], ["Ga", 0.0, 0.0, 0.1156], ["Ga", 0.1667, 0.3333, 0.1156], ["Ga", 0.3333, 0.6667, 0.1156], ["Ga", 0.3333, 0.1667, 0.1156], ["Ga", 0.5, 0.5, 0.1156], ["Ga", 0.6667, 0.8333, 0.1156], ["Ga", 0.5, 0.0, 0.1156], ["Ga", 0.6667, 0.3333, 0.1156], ["Ga", 0.8333, 0.6667, 0.1156], ["Ga", 0.8333, 0.1667, 0.1156], ["N", 0.1667, 0.6667, 0.1298], ["N", 0.3333, 1.0, 0.1298], ["N", 0.1667, 0.1667, 0.1298], ["N", 0.3333, 0.5, 0.1298], ["N", 0.5, 0.8333, 0.1298], ["N", 0.5, 0.3333, 0.1298], ["N", 0.6667, 0.6667, 0.1298], ["N", 0.8333, 1.0, 0.1298], ["N", 0.6667, 0.1667, 0.1298], ["N", 0.8333, 0.5, 0.1298], ["N", 0.0, 0.8333, 0.1298], ["N", 1.0, 0.3333, 0.1298], ["Ga", 0.1667, 0.6667, 0.1734], ["Ga", 0.3333, 1.0, 0.1734], ["Ga", 0.1667, 0.1667, 0.1734], ["Ga", 0.3333, 0.5, 0.1734], ["Ga", 0.5, 0.8333, 0.1734], ["Ga", 0.5, 0.3333, 0.1734], ["Ga", 0.6667, 0.6667, 0.1734], ["Ga", 0.8333, 1.0, 0.1734], ["Ga", 0.6667, 0.1667, 0.1734], ["Ga", 0.8333, 0.5, 0.1734], ["Ga", 0.0, 0.8333, 0.1734], ["Ga", 1.0, 0.3333, 0.1734], ["N", 0.0, 0.5, 0.1876], ["N", 0.1667, 0.8333, 0.1876], ["N", 0.0, 0.0, 0.1876], ["N", 0.1667, 0.3333, 0.1876], ["N", 0.3333, 0.6667, 0.1876], ["N", 0.3333, 0.1667, 0.1876], ["N", 0.5, 0.5, 0.1876], ["N", 0.6667, 0.8333, 0.1876], ["N", 0.5, 0.0, 0.1876], ["N", 0.6667, 0.3333, 0.1876], ["N", 0.8333, 0.6667, 0.1876], ["N", 0.8333, 0.1667, 0.1876], ["Ga", 0.0, 0.5, 0.2312], ["Ga", 0.1667, 0.8333, 0.2312], ["Ga", 0.0, 0.0, 0.2312], ["Ga", 0.1667, 0.3333, 0.2312], ["Ga", 0.3333, 0.6667, 0.2312], ["Ga", 0.3333, 0.1667, 0.2312], ["Ga", 0.5, 0.5, 0.2312], ["Ga", 0.6667, 0.8333, 0.2312], ["Ga", 0.5, 0.0, 0.2312], ["Ga", 0.6667, 0.3333, 0.2312], ["Ga", 0.8333, 0.6667, 0.2312], ["Ga", 0.8333, 0.1667, 0.2312], ["N", 0.1667, 0.6667, 0.2454], ["N", 0.3333, 1.0, 0.2454], ["N", 0.1667, 0.1667, 0.2454], ["N", 0.3333, 0.5, 0.2454], ["N", 0.5, 0.8333, 0.2454], ["N", 0.5, 0.3333, 0.2454], ["N", 0.6667, 0.6667, 0.2454], ["N", 0.8333, 1.0, 0.2454], ["N", 0.6667, 0.1667, 0.2454], ["N", 0.8333, 0.5, 0.2454], ["N", 0.0, 0.8333, 0.2454], ["N", 1.0, 0.3333, 0.2454], ["H", 0.3333, 1.0, 0.2681], ["H", 0.1667, 0.1667, 0.2681], ["H", 0.3333, 0.5, 0.2681], ["H", 0.5, 0.8333, 0.2681], ["H", 0.6667, 0.6667, 0.2681], ["H", 0.6667, 0.1667, 0.2681], ["H", 0.8333, 0.5, 0.2681], ["H", 0.0, 0.8333, 0.2681], ["H", 1.0, 0.3333, 0.2681], ["O", 0.0439, 0.5038, 0.6632], ["O", 0.7507, 0.5305, 0.7135], ["O", 0.8391, 0.8138, 0.7866], ["O", 0.4157, 0.6582, 0.914], ["O", 0.9481, 0.2021, 0.7944], ["Hf", 0.34, 0.423, 0.8344], ["Hf", 0.0807, 0.5994, 0.7905], ["Hf", 0.0004, 0.177, 0.9298], ["O", 0.938, 0.6407, 0.7695], ["O", 0.4006, 0.4496, 0.7206], ["O", 0.0789, 0.2146, 0.7138], ["O", 0.9715, 0.0287, 0.8358], ["Be", 0.4852, 0.3606, 0.7823], ["Hf", 0.4378, 0.1519, 0.8709], ["O", 0.3462, 0.6754, 0.6657], ["O", 0.1765, 0.1584, 0.909], ["O", 0.4681, 0.0953, 0.8313], ["Be", 0.0153, 0.0642, 0.7372], ["O", 0.8329, 0.5409, 0.9097], ["O", 0.0191, 0.6947, 0.7071], ["O", 0.1992, 0.816, 0.777], ["O", 0.677, 0.8602, 0.8613], ["Hf", 0.9537, 0.2653, 0.7496], ["O", 0.1428, 0.6937, 0.831], ["Hf", 0.1786, 0.6773, 0.6936], ["O", 0.1748, 0.9896, 0.8053], ["O", 0.3598, 0.1743, 0.9608], ["O", 0.4324, 0.0895, 0.914], ["O", 0.5138, 0.7231, 0.767], ["O", 0.9231, 0.7896, 0.857], ["Hf", 0.3557, 0.5258, 0.7571], ["Hf", 0.2871, 0.9053, 0.8213], ["Be", 0.6218, 0.1133, 0.7348], ["O", 0.0303, 0.4302, 0.7185], ["Be", 0.2209, 0.141, 0.7903], ["O", 0.7807, 0.228, 0.8322], ["O", 0.1578, 0.6877, 0.9023], ["Be", 0.1086, 0.3311, 0.7984], ["Hf", 0.3915, 0.8244, 0.7562], ["O", 0.594, 0.9617, 0.7418], ["Hf", 0.8751, 0.7495, 0.7004], ["O", 0.1814, 0.2504, 0.8139], ["Be", 0.7413, 0.4856, 0.6801], ["O", 0.9702, 0.9681, 0.9561], ["Hf", 0.7798, 0.3278, 0.8707], ["O", 0.9253, 0.9296, 0.6679], ["Be", 0.796, 0.822, 0.949], ["O", 0.9014, 0.0258, 0.8978], ["O", 0.3769, 0.2964, 0.8585], ["Hf", 0.6038, 0.0107, 0.8318], ["Be", 0.3881, 0.1627, 0.7444], ["O", 0.4888, 0.1223, 0.7294], ["Hf", 0.5014, 0.6651, 0.6903], ["O", 0.5248, 0.5658, 0.8562], ["Hf", 0.7093, 0.8715, 0.7578], ["Hf", 0.7873, 0.4481, 0.7499], ["O", 0.2993, 0.8551, 0.7192], ["Hf", 0.3583, 0.0237, 0.6914], ["O", 0.7089, 0.7463, 0.9157], ["O", 0.8032, 0.6321, 0.663], ["O", 0.2358, 0.9911, 0.8627], ["O", 0.2086, 0.8411, 0.6655], ["Be", 0.8408, 0.4207, 0.9373], ["O", 0.7641, 0.2511, 0.7366], ["O", 0.1717, 0.3325, 0.6633], ["O", 0.0731, 0.0776, 0.7722], ["Hf", 0.2785, 0.2836, 0.6953], ["Be", 0.5274, 0.4315, 0.8722], ["O", 0.4771, 0.5042, 0.666], ["Be", 0.8065, 0.9686, 0.6707], ["O", 0.815, 0.6951, 0.9616], ["O", 0.4549, 0.9268, 0.796], ["O", 0.8328, 0.1456, 0.9553], ["O", 0.9936, 0.9093, 0.7306], ["O", 0.2862, 0.6323, 0.9636], ["Be", 0.0686, 0.9081, 0.9422], ["O", 0.1929, 0.907, 0.9585], ["O", 0.6528, 0.8377, 0.6653], ["Hf", 0.3379, 0.3055, 0.9359], ["O", 0.3518, 0.6572, 0.721], ["Be", 0.3575, 0.0318, 0.9473], ["O", 0.8656, 0.0568, 0.7414], ["O", 0.076, 0.433, 0.8189], ["O", 0.6173, 0.1138, 0.8764], ["O", 0.7041, 0.3509, 0.6657], ["O", 0.2582, 0.6282, 0.7749], ["Hf", 0.0624, 0.998, 0.8771], ["Be", 0.9056, 0.3054, 0.8098], ["Hf", 0.1816, 0.5581, 0.928], ["O", 0.3226, 0.1665, 0.6652], ["O", 0.1754, 0.2979, 0.9596], ["O", 0.658, 0.8193, 0.9617], ["O", 0.913, 0.4003, 0.7792], ["Be", 0.7427, 0.8972, 0.896], ["O", 0.7043, 0.935, 0.8049], ["Be", 0.1224, 0.5403, 0.8467], ["O", 0.8487, 0.1312, 0.6652], ["Hf", 0.4641, 0.7081, 0.8722], ["O", 0.7042, 0.3962, 0.9569], ["O", 0.4289, 0.8495, 0.8516], ["Hf", 0.6212, 0.0888, 0.9237], ["Hf", 0.8053, 0.8491, 0.8296], ["O", 0.4312, 0.4638, 0.7939], ["O", 0.2779, 0.1327, 0.7198], ["O", 0.6938, 0.7567, 0.7188], ["Hf", 0.0019, 0.3194, 0.6819], ["O", 0.97, 0.4977, 0.8635], ["O", 0.632, 0.4067, 0.7734], ["Hf", 0.0361, 0.864, 0.7713], ["O", 0.1591, 0.3722, 0.7655], ["O", 0.9919, 0.4916, 0.9539], ["Be", 0.0229, 0.1183, 0.8052], ["O", 0.7867, 0.2862, 0.9146], ["Hf", 0.9918, 0.6783, 0.8848], ["Be", 0.5704, 0.7721, 0.9312], ["O", 0.0884, 0.3627, 0.911], ["O", 0.4907, 0.0175, 0.9601], ["O", 0.3672, 0.2131, 0.7748], ["O", 0.6191, 0.915, 0.9121], ["O", 0.6246, 0.3621, 0.8652], ["O", 0.4942, 0.4799, 0.9603], ["O", 0.5008, 0.0318, 0.6657], ["Hf", 0.6739, 0.5471, 0.9337], ["O", 0.5022, 0.4149, 0.9073], ["O", 0.0334, 0.8584, 0.9093], ["O", 0.2769, 0.5492, 0.855]]}, "structure_after_r2scan": {"lattice_angstrom": [[9.567, 5.524, 0.0], [-9.567, 5.524, 0.0], [0.0, 0.0, 44.935]], "sites_fractional": [["Ga", 0.0021, 0.5016, 0.6228], ["Ga", 0.1725, 0.834, 0.6248], ["Ga", 0.9913, 0.9868, 0.6274], ["Ga", 0.1684, 0.3312, 0.6214], ["Ga", 0.3328, 0.6656, 0.6247], ["Ga", 0.3328, 0.166, 0.6238], ["Ga", 0.4976, 0.4973, 0.6253], ["Ga", 0.6586, 0.8273, 0.6234], ["Ga", 0.5001, 0.0019, 0.6261], ["Ga", 0.6697, 0.332, 0.6266], ["Ga", 0.8299, 0.6611, 0.6231], ["Ga", 0.8287, 0.1579, 0.6234], ["N", 0.1689, 0.6673, 0.6096], ["N", 0.3343, 0.0013, 0.6098], ["N", 0.1591, 0.1574, 0.611], ["N", 0.3332, 0.4995, 0.6094], ["N", 0.4968, 0.8342, 0.6102], ["N", 0.5013, 0.3331, 0.611], ["N", 0.6629, 0.6634, 0.61], ["N", 0.8303, 0.9925, 0.6101], ["N", 0.6674, 0.1655, 0.6105], ["N", 0.835, 0.4979, 0.6093], ["N", 0.0013, 0.8293, 0.6114], ["N", 0.9971, 0.3285, 0.6105], ["Ga", 0.1675, 0.6674, 0.5665], ["Ga", 0.3338, 0.0001, 0.5668], ["Ga", 0.1652, 0.1641, 0.567], ["Ga", 0.3343, 0.5009, 0.5664], ["Ga", 0.4994, 0.8341, 0.5669], ["Ga", 0.5008, 0.3338, 0.5673], ["Ga", 0.6658, 0.6661, 0.5666], ["Ga", 0.8334, 0.9989, 0.5667], ["Ga", 0.6662, 0.1667, 0.5671], ["Ga", 0.8331, 0.4992, 0.5665], ["Ga", 0.0007, 0.8333, 0.5673], ["Ga", 0.999, 0.3326, 0.5665], ["N", 0.0, 0.5, 0.5524], ["N", 0.1667, 0.8333, 0.5524], ["N", 0.0, 0.0, 0.5524], ["N", 0.1667, 0.3333, 0.5524], ["N", 0.3333, 0.6667, 0.5524], ["N", 0.3333, 0.1667, 0.5524], ["N", 0.5, 0.5, 0.5524], ["N", 0.6667, 0.8333, 0.5524], ["N", 0.5, 0.0, 0.5524], ["N", 0.6667, 0.3333, 0.5524], ["N", 0.8333, 0.6667, 0.5524], ["N", 0.8333, 0.1667, 0.5524], ["Ga", 0.0, 0.5, 0.5088], ["Ga", 0.1667, 0.8333, 0.5088], ["Ga", 0.0, 0.0, 0.5088], ["Ga", 0.1667, 0.3333, 0.5088], ["Ga", 0.3333, 0.6667, 0.5088], ["Ga", 0.3333, 0.1667, 0.5088], ["Ga", 0.5, 0.5, 0.5088], ["Ga", 0.6667, 0.8333, 0.5088], ["Ga", 0.5, 0.0, 0.5088], ["Ga", 0.6667, 0.3333, 0.5088], ["Ga", 0.8333, 0.6667, 0.5088], ["Ga", 0.8333, 0.1667, 0.5088], ["N", 0.1667, 0.6667, 0.4946], ["N", 0.3333, 1.0, 0.4946], ["N", 0.1667, 0.1667, 0.4946], ["N", 0.3333, 0.5, 0.4946], ["N", 0.5, 0.8333, 0.4946], ["N", 0.5, 0.3333, 0.4946], ["N", 0.6667, 0.6667, 0.4946], ["N", 0.8333, 1.0, 0.4946], ["N", 0.6667, 0.1667, 0.4946], ["N", 0.8333, 0.5, 0.4946], ["N", 0.0, 0.8333, 0.4946], ["N", 1.0, 0.3333, 0.4946], ["Ga", 0.1667, 0.6667, 0.451], ["Ga", 0.3333, 1.0, 0.451], ["Ga", 0.1667, 0.1667, 0.451], ["Ga", 0.3333, 0.5, 0.451], ["Ga", 0.5, 0.8333, 0.451], ["Ga", 0.5, 0.3333, 0.451], ["Ga", 0.6667, 0.6667, 0.451], ["Ga", 0.8333, 1.0, 0.451], ["Ga", 0.6667, 0.1667, 0.451], ["Ga", 0.8333, 0.5, 0.451], ["Ga", 0.0, 0.8333, 0.451], ["Ga", 1.0, 0.3333, 0.451], ["N", 0.0, 0.5, 0.4368], ["N", 0.1667, 0.8333, 0.4368], ["N", 0.0, 0.0, 0.4368], ["N", 0.1667, 0.3333, 0.4368], ["N", 0.3333, 0.6667, 0.4368], ["N", 0.3333, 0.1667, 0.4368], ["N", 0.5, 0.5, 0.4368], ["N", 0.6667, 0.8333, 0.4368], ["N", 0.5, 0.0, 0.4368], ["N", 0.6667, 0.3333, 0.4368], ["N", 0.8333, 0.6667, 0.4368], ["N", 0.8333, 0.1667, 0.4368], ["Ga", 0.0, 0.5, 0.3932], ["Ga", 0.1667, 0.8333, 0.3932], ["Ga", 0.0, 0.0, 0.3932], ["Ga", 0.1667, 0.3333, 0.3932], ["Ga", 0.3333, 0.6667, 0.3932], ["Ga", 0.3333, 0.1667, 0.3932], ["Ga", 0.5, 0.5, 0.3932], ["Ga", 0.6667, 0.8333, 0.3932], ["Ga", 0.5, 0.0, 0.3932], ["Ga", 0.6667, 0.3333, 0.3932], ["Ga", 0.8333, 0.6667, 0.3932], ["Ga", 0.8333, 0.1667, 0.3932], ["N", 0.1667, 0.6667, 0.379], ["N", 0.3333, 1.0, 0.379], ["N", 0.1667, 0.1667, 0.379], ["N", 0.3333, 0.5, 0.379], ["N", 0.5, 0.8333, 0.379], ["N", 0.5, 0.3333, 0.379], ["N", 0.6667, 0.6667, 0.379], ["N", 0.8333, 1.0, 0.379], ["N", 0.6667, 0.1667, 0.379], ["N", 0.8333, 0.5, 0.379], ["N", 0.0, 0.8333, 0.379], ["N", 1.0, 0.3333, 0.379], ["H", 0.3333, 1.0, 0.3563], ["H", 0.1667, 0.1667, 0.3563], ["H", 0.3333, 0.5, 0.3563], ["H", 0.5, 0.8333, 0.3563], ["H", 0.6667, 0.6667, 0.3563], ["H", 0.6667, 0.1667, 0.3563], ["H", 0.8333, 0.5, 0.3563], ["H", 0.0, 0.8333, 0.3563], ["H", 1.0, 0.3333, 0.3563], ["Ga", 0.003, 0.5046, 0.9962], ["Ga", 0.1717, 0.8436, 0.9984], ["Ga", 0.9968, 0.9977, 0.9989], ["Ga", 0.1697, 0.3335, 0.0005], ["Ga", 0.3291, 0.6657, 0.002], ["Ga", 0.337, 0.1683, 0.0025], ["Ga", 0.5005, 0.5017, 0.0014], ["Ga", 0.6618, 0.832, 0.0019], ["Ga", 0.5022, 0.0034, 0.0005], ["Ga", 0.6718, 0.343, 0.9978], ["Ga", 0.8334, 0.6705, 0.0018], ["Ga", 0.8348, 0.1657, 0.9974], ["N", 0.1622, 0.6721, 0.0136], ["N", 0.3369, 0.0026, 0.0154], ["N", 0.1651, 0.1634, 0.0141], ["N", 0.3333, 0.4988, 0.0153], ["N", 0.4968, 0.8347, 0.0147], ["N", 0.5048, 0.336, 0.0147], ["N", 0.6649, 0.6667, 0.0159], ["N", 0.8331, 0.0009, 0.014], ["N", 0.672, 0.1737, 0.0123], ["N", 0.8384, 0.5046, 0.0135], ["N", 0.0026, 0.8366, 0.014], ["N", 0.0017, 0.3359, 0.0121], ["Ga", 0.1645, 0.6673, 0.0571], ["Ga", 0.3334, 0.9995, 0.0582], ["Ga", 0.1659, 0.1657, 0.0577], ["Ga", 0.3334, 0.4995, 0.0582], ["Ga", 0.4995, 0.8337, 0.0581], ["Ga", 0.5017, 0.334, 0.0579], ["Ga", 0.6663, 0.6664, 0.0585], ["Ga", 0.834, 0.0008, 0.0574], ["Ga", 0.6681, 0.1684, 0.0567], ["Ga", 0.8345, 0.5003, 0.0571], ["Ga", 0.0011, 0.8342, 0.0575], ["Ga", 0.9998, 0.334, 0.0565], ["N", 0.0, 0.5, 0.072], ["N", 0.1667, 0.8333, 0.072], ["N", 0.0, 0.0, 0.072], ["N", 0.1667, 0.3333, 0.072], ["N", 0.3333, 0.6667, 0.072], ["N", 0.3333, 0.1667, 0.072], ["N", 0.5, 0.5, 0.072], ["N", 0.6667, 0.8333, 0.072], ["N", 0.5, 0.0, 0.072], ["N", 0.6667, 0.3333, 0.072], ["N", 0.8333, 0.6667, 0.072], ["N", 0.8333, 0.1667, 0.072], ["Ga", 0.0, 0.5, 0.1156], ["Ga", 0.1667, 0.8333, 0.1156], ["Ga", 0.0, 0.0, 0.1156], ["Ga", 0.1667, 0.3333, 0.1156], ["Ga", 0.3333, 0.6667, 0.1156], ["Ga", 0.3333, 0.1667, 0.1156], ["Ga", 0.5, 0.5, 0.1156], ["Ga", 0.6667, 0.8333, 0.1156], ["Ga", 0.5, 0.0, 0.1156], ["Ga", 0.6667, 0.3333, 0.1156], ["Ga", 0.8333, 0.6667, 0.1156], ["Ga", 0.8333, 0.1667, 0.1156], ["N", 0.1667, 0.6667, 0.1298], ["N", 0.3333, 1.0, 0.1298], ["N", 0.1667, 0.1667, 0.1298], ["N", 0.3333, 0.5, 0.1298], ["N", 0.5, 0.8333, 0.1298], ["N", 0.5, 0.3333, 0.1298], ["N", 0.6667, 0.6667, 0.1298], ["N", 0.8333, 1.0, 0.1298], ["N", 0.6667, 0.1667, 0.1298], ["N", 0.8333, 0.5, 0.1298], ["N", 0.0, 0.8333, 0.1298], ["N", 1.0, 0.3333, 0.1298], ["Ga", 0.1667, 0.6667, 0.1734], ["Ga", 0.3333, 1.0, 0.1734], ["Ga", 0.1667, 0.1667, 0.1734], ["Ga", 0.3333, 0.5, 0.1734], ["Ga", 0.5, 0.8333, 0.1734], ["Ga", 0.5, 0.3333, 0.1734], ["Ga", 0.6667, 0.6667, 0.1734], ["Ga", 0.8333, 1.0, 0.1734], ["Ga", 0.6667, 0.1667, 0.1734], ["Ga", 0.8333, 0.5, 0.1734], ["Ga", 0.0, 0.8333, 0.1734], ["Ga", 1.0, 0.3333, 0.1734], ["N", 0.0, 0.5, 0.1876], ["N", 0.1667, 0.8333, 0.1876], ["N", 0.0, 0.0, 0.1876], ["N", 0.1667, 0.3333, 0.1876], ["N", 0.3333, 0.6667, 0.1876], ["N", 0.3333, 0.1667, 0.1876], ["N", 0.5, 0.5, 0.1876], ["N", 0.6667, 0.8333, 0.1876], ["N", 0.5, 0.0, 0.1876], ["N", 0.6667, 0.3333, 0.1876], ["N", 0.8333, 0.6667, 0.1876], ["N", 0.8333, 0.1667, 0.1876], ["Ga", 0.0, 0.5, 0.2312], ["Ga", 0.1667, 0.8333, 0.2312], ["Ga", 0.0, 0.0, 0.2312], ["Ga", 0.1667, 0.3333, 0.2312], ["Ga", 0.3333, 0.6667, 0.2312], ["Ga", 0.3333, 0.1667, 0.2312], ["Ga", 0.5, 0.5, 0.2312], ["Ga", 0.6667, 0.8333, 0.2312], ["Ga", 0.5, 0.0, 0.2312], ["Ga", 0.6667, 0.3333, 0.2312], ["Ga", 0.8333, 0.6667, 0.2312], ["Ga", 0.8333, 0.1667, 0.2312], ["N", 0.1667, 0.6667, 0.2454], ["N", 0.3333, 1.0, 0.2454], ["N", 0.1667, 0.1667, 0.2454], ["N", 0.3333, 0.5, 0.2454], ["N", 0.5, 0.8333, 0.2454], ["N", 0.5, 0.3333, 0.2454], ["N", 0.6667, 0.6667, 0.2454], ["N", 0.8333, 1.0, 0.2454], ["N", 0.6667, 0.1667, 0.2454], ["N", 0.8333, 0.5, 0.2454], ["N", 0.0, 0.8333, 0.2454], ["N", 1.0, 0.3333, 0.2454], ["H", 0.3333, 1.0, 0.2681], ["H", 0.1667, 0.1667, 0.2681], ["H", 0.3333, 0.5, 0.2681], ["H", 0.5, 0.8333, 0.2681], ["H", 0.6667, 0.6667, 0.2681], ["H", 0.6667, 0.1667, 0.2681], ["H", 0.8333, 0.5, 0.2681], ["H", 0.0, 0.8333, 0.2681], ["H", 1.0, 0.3333, 0.2681], ["O", 0.0423, 0.5032, 0.6631], ["O", 0.7512, 0.5333, 0.7138], ["O", 0.8419, 0.819, 0.7863], ["O", 0.417, 0.6592, 0.9145], ["O", 0.9505, 0.2076, 0.7948], ["Hf", 0.3385, 0.4269, 0.8352], ["Hf", 0.0836, 0.6051, 0.7908], ["Hf", 0.0011, 0.1766, 0.9298], ["O", 0.9402, 0.6463, 0.7699], ["O", 0.4022, 0.4568, 0.7207], ["O", 0.0826, 0.219, 0.7139], ["O", 0.9732, 0.0321, 0.836], ["Be", 0.4861, 0.366, 0.783], ["Hf", 0.4379, 0.1557, 0.8707], ["O", 0.3453, 0.673, 0.6658], ["O", 0.1777, 0.1586, 0.9091], ["O", 0.4691, 0.1008, 0.8311], ["Be", 0.0179, 0.0694, 0.737], ["O", 0.8333, 0.5415, 0.9089], ["O", 0.0189, 0.695, 0.7073], ["O", 0.2014, 0.8208, 0.7773], ["O", 0.6805, 0.8569, 0.8619], ["Hf", 0.9569, 0.2706, 0.7499], ["O", 0.1445, 0.6985, 0.8316], ["Hf", 0.1782, 0.6773, 0.6942], ["O", 0.1769, 0.9953, 0.8053], ["O", 0.3611, 0.1751, 0.961], ["O", 0.4309, 0.0909, 0.9139], ["O", 0.5159, 0.7294, 0.7675], ["O", 0.9264, 0.7926, 0.8568], ["Hf", 0.3582, 0.532, 0.7577], ["Hf", 0.2888, 0.9105, 0.8214], ["Be", 0.6248, 0.1181, 0.735], ["O", 0.0355, 0.4351, 0.7184], ["Be", 0.2222, 0.1463, 0.7902], ["O", 0.783, 0.2344, 0.8323], ["O", 0.1584, 0.6895, 0.9029], ["Be", 0.111, 0.3361, 0.7985], ["Hf", 0.3945, 0.8316, 0.7561], ["O", 0.598, 0.9674, 0.7421], ["Hf", 0.8755, 0.7523, 0.7006], ["O", 0.1825, 0.2543, 0.814], ["Be", 0.7405, 0.4887, 0.6804], ["O", 0.9718, 0.9692, 0.9563], ["Hf", 0.78, 0.3326, 0.8709], ["O", 0.9256, 0.9315, 0.6678], ["Be", 0.795, 0.8206, 0.9489], ["O", 0.9018, 0.0261, 0.8979], ["O", 0.3745, 0.2984, 0.8588], ["Hf", 0.6051, 0.0172, 0.8311], ["Be", 0.3915, 0.1683, 0.7446], ["O", 0.4893, 0.1227, 0.7301], ["Hf", 0.5006, 0.6648, 0.6907], ["O", 0.5224, 0.5662, 0.857], ["Hf", 0.7116, 0.8763, 0.7581], ["Hf", 0.7891, 0.454, 0.7506], ["O", 0.2975, 0.8567, 0.7191], ["Hf", 0.358, 0.026, 0.6915], ["O", 0.7109, 0.7477, 0.916], ["O", 0.803, 0.6346, 0.6632], ["O", 0.2374, 0.993, 0.8626], ["O", 0.208, 0.8419, 0.6656], ["Be", 0.8402, 0.4193, 0.9375], ["O", 0.7666, 0.2568, 0.7369], ["O", 0.1719, 0.3329, 0.6632], ["O", 0.0748, 0.0828, 0.772], ["Hf", 0.2837, 0.2899, 0.695], ["Be", 0.5253, 0.432, 0.8721], ["O", 0.4754, 0.5019, 0.6663], ["Be", 0.8064, 0.9695, 0.6709], ["O", 0.8159, 0.6954, 0.9616], ["O", 0.4573, 0.9335, 0.7959], ["O", 0.838, 0.1478, 0.9559], ["O", 0.9965, 0.9142, 0.7303], ["O", 0.2837, 0.6257, 0.9639], ["Be", 0.0692, 0.909, 0.9421], ["O", 0.1936, 0.9082, 0.9585], ["O", 0.6533, 0.8378, 0.6654], ["Hf", 0.3391, 0.3056, 0.9358], ["O", 0.3567, 0.664, 0.7213], ["Be", 0.3581, 0.0333, 0.9473], ["O", 0.8687, 0.0626, 0.7416], ["O", 0.0803, 0.439, 0.8189], ["O", 0.6173, 0.1179, 0.8762], ["O", 0.6986, 0.3525, 0.666], ["O", 0.2605, 0.6348, 0.7746], ["Hf", 0.0638, 0.9998, 0.877], ["Be", 0.9085, 0.3114, 0.8101], ["Hf", 0.1815, 0.5577, 0.9279], ["O", 0.3218, 0.1675, 0.6649], ["O", 0.1772, 0.2985, 0.9596], ["O", 0.6585, 0.82, 0.9617], ["O", 0.9154, 0.406, 0.7796], ["Be", 0.7439, 0.8966, 0.896], ["O", 0.7076, 0.9403, 0.8053], ["Be", 0.1246, 0.5445, 0.8468], ["O", 0.849, 0.1324, 0.6654], ["Hf", 0.4666, 0.7129, 0.8726], ["O", 0.7051, 0.3972, 0.957], ["O", 0.4346, 0.8556, 0.8515], ["Hf", 0.6185, 0.0885, 0.9228], ["Hf", 0.8073, 0.8519, 0.8295], ["O", 0.4321, 0.4688, 0.7947], ["O", 0.2833, 0.1405, 0.7198], ["O", 0.6958, 0.7597, 0.7191], ["Hf", 0.0032, 0.3205, 0.6821], ["O", 0.9718, 0.4994, 0.8636], ["O", 0.6335, 0.4131, 0.774], ["Hf", 0.0392, 0.8701, 0.7712], ["O", 0.1621, 0.3785, 0.7659], ["O", 0.9911, 0.4922, 0.954], ["Be", 0.0241, 0.1225, 0.8056], ["O", 0.7855, 0.2859, 0.9149], ["Hf", 0.9946, 0.681, 0.8845], ["Be", 0.5713, 0.773, 0.9313], ["O", 0.0886, 0.3626, 0.911], ["O", 0.4907, 0.0176, 0.9598], ["O", 0.3689, 0.2192, 0.7748], ["O", 0.6187, 0.9147, 0.9118], ["O", 0.625, 0.3665, 0.8646], ["O", 0.4957, 0.4803, 0.9603], ["O", 0.4995, 0.0321, 0.6658], ["Hf", 0.6752, 0.5476, 0.9333], ["O", 0.5033, 0.4136, 0.9073], ["O", 0.0344, 0.8595, 0.9093], ["O", 0.2771, 0.5549, 0.8558]]}, "definitions": "The barrier for holes is the channel's valence edge less the insulator's, and that for electrons is the insulator's conduction edge less the channel's. By our own rule, the glass's valence edge passes over one filled level for every 20 anions, which in oxides usually puts it 0.2 to 0.7 eV under the highest, and with nitrogen can put it further. Its conduction edge passes over up to as many empty levels that are spread over fewer than ten atoms.", "run_times": ["r²SCAN and HSE06 on the channel's crystal (4 atoms): 11 s on 16 vCPUs (Intel Xeon).", "melt, quench and vibrations of the glass with PET-MAD, 6 runs (112 atoms): 1,056 to 1,323 s each on 4 vCPUs (Intel Xeon).", "r²SCAN relaxation of the glass in the DFT code, 6 runs (112 atoms): 329 to 565 s each on 16 vCPUs (Intel Xeon).", "levels of the glass in the DFT code, once with HSE06 and twice with dielectric-dependent PBE0, 6 runs (112 atoms): 555 to 1,049 s each on 16 vCPUs (Intel Xeon).", "melt and quench of the insulator on the channel with PET-MAD, 10 runs (294 atoms): 587 to 2,249 s each on 16 vCPUs (AMD EPYC, Intel Xeon).", "r²SCAN relaxation of the stack in the DFT code, 10 runs (384 atoms): 339 to 1,021 s each on 16 vCPUs (Intel Xeon)."]}